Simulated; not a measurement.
{"reaction": "NiCp(allyl) → NiCp + allyl", "what": "Loss of allyl from (allyl)(cyclopentadienyl)nickel as a radical, in the gas", "ligands": {"Cp": "cyclopentadienyl", "allyl": "allyl"}, "about": "Each species is calculated as one uncharged molecule in vacuum, in its lowest form found, whatever its form in a real solid, liquid or vapour. Molecules are chosen to fill series, and some have never been made.", "series": ["Loss of allyl from MCp(allyl) as a radical, in the gas", "Loss of allyl from Ni(allyl)Z as a radical, in the gas"], "method": {"program": "The DFT code, in Gaussian basis sets, with all electrons and scalar relativity (X2C).", "structures": "Shapes, conformers and spins were searched with the learned potential OrbMol-v2. The lowest few of each spin were then relaxed in PBE0-D3(BJ), which also gave the harmonic vibrations. That used x2c-TZVPPall on C and H, and the energies' basis on other atoms.", "energies": "Single points on those structures, each with a search for lower electronic states, in x2c-TZVPPall (quadruple zeta from K on) with added diffuse functions, and with no counterpoise correction. Open shells are unrestricted, and so is a singlet where that lowers it. Each species has the spin that is lowest in ωB97M-V, which is the main method. ωB97M(2) is a double hybrid. Its second-order term can fail badly for a partly filled d shell, above all in the first row.", "CCSD(T)": "On restricted Hartree–Fock orbitals, in x2c-TZVPPall, plus MP2's change on going to x2c-QZVPPall with added diffuse functions. Hf to Hg instead have cc-pwCVTZ-PP and cc-pwCVQZ-PP, with core potentials. The valence is correlated, with any shells just under it, and the rest is frozen. It isn't extrapolated to a complete basis. Where CCSD(T)'s reference wasn't Hartree–Fock's lowest determinant, both runs of MP2 kept that reference, by maximum overlap. ", "thermal_terms": "An ideal gas at 1 bar, of rigid rotors with PBE0-D3(BJ)'s unscaled harmonic vibrations. The entropy of modes under about 100 cm⁻¹ is damped by Grimme's formula. Only one conformer counts, so entropies and free energies of floppy molecules are rough. All the methods share these terms, and the spin–orbit shift.", "charges_and_bond_orders": "Intrinsic charges and spin populations come from the DFT code's own form of intrinsic atomic orbitals, and bond orders are Wiberg–Mayer indices in similar orbitals.", "spin_orbit_coupling": "Only degenerate radicals' first-order lowering is counted, from their PBE0 orbitals, or for a free atom from the DFT code's built-in PBE atom."}, "check_against_measurements": "This reaction counts as unchecked, as the check had too few cases like it. On 30 measured transition metals' bond enthalpies (nearly all to F, Cl or methyl, and none of them to Zr or Hf), ωB97M-V is off by a mean of 18 kJ/mol (4.8%), and passes the marks that were set beforehand.", "check_of_the_search": "Of 139 random reactions that were searched again, with 2.5 times the effort and other random starts, 0 of 263 species and 2 of 32 saddles came out over 4 kJ/mol lower. The largest fall in a barrier was 41 kJ/mol (13%). The reaction enthalpies moved by a mean of 0.1 kJ/mol (0.04%). That leaves out 1 whose repeat hadn't ended.", "doubts": ["Some of these results are doubtful; see the notes after them."], "products_less_reactants": {"enthalpy_at_298_K_kJ_per_mol": {"ωB97M-V": 279.4, "PBE0-D3(BJ)": 286.1, "r²SCAN-D4": 343.9, "ωB97M(2)": 412.5, "CCSD(T)": 356.2}, "agreement": "The 5 values agree on its sign. They span 133 kJ/mol, or 48% of ωB97M-V's.", "its_parts_kJ_per_mol": {"ωB97M-V electronic energy": 296.2, "spin–orbit shift": -3.5, "PBE0-D3(BJ) zero-point energy": -18.5, "heating to 298 K": 5.2}, "PBE0-D3(BJ)_entropy_at_298_K_J_per_mol_K": 196, "ωB97M-V_Gibbs_energy_at_1_bar_kJ_per_mol": {"298 K": 221, "500 K": 181, "700 K": 141}, "D3(BJ)_dispersion's_part_of_PBE0's_value_kJ_per_mol": 13.3}, "the_broken_bond_in_PBE0-D3(BJ)": {"ligand": "allyl", "binds": "by 3 of its 3 possible donor atoms", "distances_Å": {"Ni–C": [1.918, 1.973, 1.974]}, "sum_of_those_bonds'_orders": 1.35, "ligand's_intrinsic_charge_e": -0.32, "ligand's_Bader_charge_e": -0.21, "electronic_energy_to_part_the_unrelaxed_fragments_kJ_per_mol": 356, "their_relaxation_afterwards_kJ_per_mol": {"the rest": -4, "the ligand": -49}}, "repeat_with_ωB97M-V's_structures": {"reaction": {"enthalpy_at_298_K_kJ_per_mol": {"ωB97M-V": 278.5, "PBE0-D3(BJ)": 284.7, "r²SCAN-D4": 341.1, "ωB97M(2)": 408.7}, "change_from_the_first_kJ_per_mol": {"ωB97M-V electronic energy": 0.3, "zero-point energy": -1.5}}}, "ceilings_on_the_rate": {"method": "A rough ceiling, as no path was searched: the equilibrium constant, times the rate at which the two products would rejoin if every collision of hard spheres 5 Å across did so, and at most kT/h. A barrier to rejoining, a change of spin or the need to line up makes the real rate lower, perhaps by powers of ten. It's the forward rate alone, in the high-pressure limit, so a small molecule at a reactor's pressure can be far slower, and a surface far faster. The rates aren't checked against measurements, and an error of 10 kJ/mol changes one 8-fold at 300 °C. The methods share their entropies, whose error can be tenfold too, and isn't in the spread.", "200 °C": {"log10_of_the_rate_per_s": {"ωB97M-V": -10.7, "PBE0-D3(BJ)": -11.5, "r²SCAN-D4": -17.9, "ωB97M(2)": -25.4, "CCSD(T)": -19.2}, "spread_across_methods_in_powers_of_ten": 14.7, "in_ωB97M-V": {"set_by": "the products' parting", "ΔH_kJ_per_mol": 280, "log10_of_the_prefactor_of_exp(−ΔH/RT)_per_s": 20.1}}, "300 °C": {"log10_of_the_rate_per_s": {"ωB97M-V": -5.4, "PBE0-D3(BJ)": -6.0, "r²SCAN-D4": -11.2, "ωB97M(2)": -17.5, "CCSD(T)": -12.4}, "spread_across_methods_in_powers_of_ten": 12.1, "in_ωB97M-V": {"set_by": "the products' parting", "ΔH_kJ_per_mol": 279, "log10_of_the_prefactor_of_exp(−ΔH/RT)_per_s": 20.1}}, "400 °C": {"log10_of_the_rate_per_s": {"ωB97M-V": -1.6, "PBE0-D3(BJ)": -2.1, "r²SCAN-D4": -6.6, "ωB97M(2)": -11.9, "CCSD(T)": -7.6}, "spread_across_methods_in_powers_of_ten": 10.3, "in_ωB97M-V": {"set_by": "the products' parting", "ΔH_kJ_per_mol": 279, "log10_of_the_prefactor_of_exp(−ΔH/RT)_per_s": 20.0}}}, "species": [{"species": "NiCp(allyl)", "name": "(allyl)(cyclopentadienyl)nickel", "formula": "C8H10Ni", "spin": "singlet", "spins_tried": ["singlet", "triplet"], "starts_relaxed": {"by the learned potential": 66, "by DFT, until clearly higher": 2}, "in_PBE0-D3(BJ)": {"bonds_to_the_centre": [{"ligand": "Cp", "count": 1, "binds": "by 5 of its 5 possible donor atoms", "distances_Å": {"Ni–C": [2.065, 2.066, 2.091, 2.16, 2.161]}, "sum_of_those_bonds'_orders": 0.86, "ligand's_intrinsic_charge_e": -0.56}, {"ligand": "allyl", "count": 1, "binds": "by 3 of its 3 possible donor atoms", "distances_Å": {"Ni–C": [1.918, 1.973, 1.974]}, "sum_of_those_bonds'_orders": 1.35, "ligand's_intrinsic_charge_e": -0.32}], "angles_degrees": {"Cp–Ni–allyl": [175]}, "centre's_charge_e": {"intrinsic": 0.88, "Bader": 0.58}, "dipole_moment_D": 0.6, "highest_filled_level_eV": -5.54, "orbital_gap_eV": 4.66, "zero_point_energy_kJ_per_mol": 407.2, "entropy_at_298_K_J_per_mol_K": 379, "strongest_harmonic_infrared_bands_[cm⁻¹,km/mol]": [[588, 13], [802, 83], [1043, 30], [3131, 16], [3224, 15]], "atoms_Å": "Ni 0.000 0.000 0.000; C -1.042 -1.683 0.865; C -1.543 -1.306 -0.424; C -0.514 -1.484 -1.381; C 0.652 -1.844 -0.662; C 0.306 -2.014 0.718; H -1.604 -1.668 1.785; H -2.555 -0.995 -0.635; H -0.589 -1.317 -2.443; H 1.628 -2.019 -1.088; H 0.986 -2.304 1.505; C -0.774 1.805 0.197; C 0.501 1.678 0.784; C 1.534 1.240 -0.070; H -1.641 1.947 0.831; H -0.868 2.190 -0.814; H 0.624 1.670 1.862; H 1.574 1.592 -1.096; H 2.485 0.939 0.355"}}, {"species": "NiCp", "name": "(cyclopentadienyl)nickel", "formula": "C5H5Ni", "spin": "doublet", "⟨S²⟩_in_ωB97M-V": 0.755, "spins_tried": ["doublet", "quartet"], "electronic_energies_of_other_low_spins_over_this_one_kJ_per_mol": {"quartet": {"ωB97M-V": 62.7, "PBE0-D3(BJ)": 36.4, "r²SCAN-D4": 17.5, "ωB97M(2)": 68.2}}, "starts_relaxed": {"by the learned potential": 50, "by DFT, until clearly higher": 2}, "in_PBE0-D3(BJ)": {"bonds_to_the_centre": [{"ligand": "Cp", "count": 1, "binds": "by 5 of its 5 possible donor atoms", "distances_Å": {"Ni–C": [2.12, 2.122, 2.142, 2.143, 2.147]}, "sum_of_those_bonds'_orders": 0.92, "ligand's_intrinsic_charge_e": -0.82}], "centre's_charge_e": {"intrinsic": 0.82, "Bader": 0.54}, "centre's_intrinsic_spin_population": 0.88, "dipole_moment_D": 2.37, "highest_filled_level_eV": -4.98, "orbital_gap_eV": 2.88, "zero_point_energy_kJ_per_mol": 214.9, "entropy_at_298_K_J_per_mol_K": 317, "strongest_harmonic_infrared_bands_[cm⁻¹,km/mol]": [[756, 6], [808, 137], [1010, 29], [1023, 29], [3252, 8]], "atoms_Å": "Ni 0.000 0.000 0.000; C 1.998 0.592 -0.501; C 1.852 -0.802 -0.717; C 1.501 -1.404 0.530; C 1.460 -0.389 1.525; C 1.733 0.849 0.879; H 2.287 1.326 -1.237; H 2.011 -1.323 -1.648; H 1.350 -2.460 0.697; H 1.277 -0.533 2.579; H 1.790 1.814 1.360"}}, {"species": "allyl", "name": "allyl radical", "formula": "C3H5", "smiles": "[CH2]C=C", "spin": "doublet", "⟨S²⟩_in_ωB97M-V": 0.783}], "notes_on_the_results": {"doubts": ["ωB97M-V's reaction energy is 77 kJ/mol below CCSD(T)'s 373 (both electronic), so the main value is unsure.", "The reaction energy by ωB97M(2) lies 69 kJ/mol outside the range of ωB97M-V, PBE0-D3(BJ) and r²SCAN-D4. Either side may be wrong, as where one determinant describes a species badly.", "CCSD(T) is unsure for NiCp(allyl), whose T1 diagnostic is 0.048.", "The DFT code warned of allyl in CCSD(T) (reference not lowest), so that method's value is less sure."]}, "run_times": ["search over shapes, conformers and spins, with the learned potential OrbMol-v2, 3 runs (8 to 19 atoms): 24 to 209 s each on 4 vCPUs (AMD EPYC, Intel Xeon).", "PBE0-D3(BJ) relaxations and vibrations, in the DFT code (19 atoms): 438 s on 8 vCPUs (AMD EPYC).", "single points in four functionals, with PBE0's charges and bond orders, in the DFT code, 2 runs (19 atoms): 572 to 685 s each on 8 vCPUs (AMD EPYC).", "PBE0-D3(BJ) relaxations and vibrations, in the DFT code, 2 runs (8 to 11 atoms): 36 to 460 s each on 4 vCPUs (AMD EPYC).", "single points in four functionals, with PBE0's charges and bond orders, in the DFT code, 5 runs (8 to 11 atoms): 14 to 620 s each on 4 vCPUs (AMD EPYC, Intel Xeon).", "CCSD(T) in a triple-zeta basis, and MP2 in a quadruple-zeta one, in the DFT code, 2 runs (11 to 19 atoms): 777 to 1,353 s each on 16 vCPUs (AMD EPYC).", "CCSD(T) in a triple-zeta basis, and MP2 in a quadruple-zeta one, in the DFT code, 2 runs (8 atoms): 27 to 34 s each on 8 vCPUs (AMD EPYC).", "PBE0-D3(BJ) single points of the two unrelaxed fragments, in the DFT code (11 atoms): 24 s on 4 vCPUs (AMD EPYC).", "ωB97M-V relaxation and vibrations, in the DFT code (19 atoms): 349 s on 16 vCPUs (Intel Xeon).", "ωB97M-V relaxation and vibrations, in the DFT code (11 atoms): 1,327 s on 8 vCPUs (Intel Xeon).", "ωB97M-V relaxation and vibrations, in the DFT code (8 atoms): 108 s on 4 vCPUs (Intel Xeon)."]}